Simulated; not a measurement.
{"formula": "Ca2(C2O4)Cl2·2H2O", "space_group": "C2/m", "property": "point defect", "of": {"defect": "Cl vacancy"}, "method": {"name": "HSE06 supercell at one k-point, with the atoms held where r²SCAN left them after a search in PBEsol, and corrected for its size", "program": "VASP 6.6.1, with our DFT code for the band gap and the permittivities, and pydefect 0.10.1 for the correction", "known_error": "Seven anion vacancies' levels were 0.5 eV from measured ones on average."}, "notes": ["Charges from +3 to −1 were calculated, in a supercell of 64 atoms whose images lie 9.8 Å apart. There, at one mean-value k-point, away from Γ, VASP relaxed 15 defect structures with PBEsol, and then, with r²SCAN, the best at each charge that the defect held. A relaxation stops, often at its first step in the second functional, once it is predicted to gain under 4 meV more in the first or 8 meV in the second, and that gain is counted. One that runs out of steps may have up to 50 meV left. The size correction (after Kumagai and Oba) uses a static permittivity of 5.9 to 6.7 by axis.", "Only the nearest neighbours are listed, so longer bonds may be left out.", "The remaining notes are on the crystal's structure and ground state.", "The gap in r²SCAN is typically 20 to 30% too narrow, by our tests."], "caution": "Some of these results are doubtful; see the notes after them.", "structure": {"cell": {"a": 9.779, "b": 7.346, "c": 6.931, "beta": 130.84}, "sites": [["Ca", "4i", 0.1364, 0, 0.8866], ["H", "8j", 0.0903, 0.2722, 0.5282], ["C", "4g", 0, 0.3942, 0], ["O", "4h", 0, 0.1895, 0.5], ["O", "8j", 0.1108, 0.3178, 0.9916], ["Cl", "4i", 0.2362, 0, 0.3784]], "relaxed_in": "r²SCAN", "starting_structure": "a measured one from the Crystallography Open Database"}, "values": {"host_band_gap_eV": 5.26, "stable_charges": null, "transition_levels": [{"charges": "+3/+1", "above_valence_band_eV": null, "below_conduction_band_eV": null}, {"charges": "+1/-1", "above_valence_band_eV": null, "below_conduction_band_eV": null}]}, "ground_state": {"method": "r²SCAN", "program": "our DFT code", "energy_above_hull_meV_per_atom": 2, "magnetic_order": "none"}, "notes_on_the_results": {"notes": ["VASP then ran HSE06 on four of the defect's structures and on the perfect cell, with the atoms held. Those are the states that were stable in r²SCAN or might become so, and the hybrid hasn't tested any other charge. The valence-band top is the perfect cell's highest level, moved by r²SCAN's step from its k-point to the true top, and the gap of 5.3 eV is HSE06's by our DFT code.", "The study in r²SCAN has these doubts. At a charge of +3, but for the move of the valence-band top to HSE06's, holes are bound hardly more deeply than in the perfect crystal, if at all, and may lie on the host. So that charge isn't counted. At a charge of −1, but for the move of the conduction-band bottom to HSE06's, electrons are bound hardly more deeply than in the perfect crystal, if at all, and may lie on the host. So that charge isn't counted. Whether a charge more positive than +1 is stable isn't known, since that turns on an energy that this method can't give. Whether a charge more negative than +1 is stable isn't known, since that turns on an energy that this method can't give. The hybrid ran only on its structures, so a level beside a charge of +3 and −1 isn't settled here either.", "As the Fermi level rises through the gap, the defect's charge seems to go from +3 to +1, then −1. (+3/+1) isn't settled, and came out 0.55 eV above the valence-band top and 4.71 eV below the conduction-band bottom. It takes more than one electron at once (negative U), and there the charge +2 lies 0.89 eV higher. (+1/−1) isn't settled: at a charge of 0, its electron might trap itself in so polar a crystal, and no distortion that would trap it was calculated. Whatever that state's energy, the charges +1 and −1 cross 4.37 eV above the valence-band top and 0.89 eV below the conduction-band bottom, so the donor level is at least that deep. The charge of −1 may not be stable at all, since the state at a charge of 0 may lie lower.", "Counting from the valence-band top, the study from r²SCAN's energies, in the same gap, has (+3/+1) at 0.51 eV; (+1/−1) unsettled at 4.21 eV. Not all of that study's levels are settled.", "At a charge of +1, its 2 nearest H (at first 2.16 Å away) move about 0.15 Å outwards. At a charge of −1, one H atom nearby moves 1.5 Å towards the site, and then has 1 H at 0.76 Å, while one other H atom moves 1.5 Å towards the site. At a charge of +3, its 2 nearest H (at first 2.16 Å away) move about 0.1 Å outwards.", "HSE06 often makes so wide a gap too narrow, by a few tenths of an eV or, in the widest, by over 2 eV, so levels may lie further from one edge or both than is given, and one just inside the true gap may be missed."]}, "run_times": {"this_property": ["Our DFT code, r²SCAN single point (16 atoms, 45 k-points): 8 s on 4 vCPUs (AMD EPYC).", "Our DFT code, HSE06 single point with band energies (16 atoms, 3×3×3 k-mesh, bands at 5 k-points): 40 s on 16 vCPUs (AMD EPYC).", "Our DFT code, r²SCAN single point with band energies (16 atoms, 100 k-points, bands at 4 k-points): 12 s on 4 vCPUs (AMD EPYC).", "Our DFT code, r²SCAN DFPT Γ-point phonons, permittivity and Born charges with their ground state (16 atoms, 45 k-points, further k-points of its own for the field's response): 18 s on 16 vCPUs (AMD EPYC).", "pydefect, finite-size charge corrections, 21 runs: 2 to 4 s each on 4 vCPUs, summing to 50 s.", "Its runs, timed or not, include those on the perfect crystal, and the semilocal search for the defect's structures."]}}